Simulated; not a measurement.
{"formula": "Li4AlCrO6", "space_group": "C2", "property": "band gap", "method": {"name": "HSE06, without phonons or spin–orbit coupling", "program": "dft", "known_error": "In our tests on 44 magnetic insulators of 3d metals, HSE06 missed the measured gap, mostly an edge of absorption, by 0.7 eV on average, and was usually too wide."}, "notes": ["The least direct gap is taken within one spin.", "HSE06's band edges were sought on its k-mesh, at points where the ground state's bands lie at or near their edges, and where its own levels pointed to a narrower gap. So a place that symmetry doesn't fix is usually taken from those bands, and is only rough.", "HSE06 can hold up moments and open a false gap in a compound that is really a metal, as many with one d electron or a mixed valence are.", "Coordinates of k are in the reciprocal axes of the conventional cell.", "The remaining notes are on the crystal's structure and ground state.", "r²SCAN+U can choose the wrong magnetic order, or give one to a crystal that really has none."], "structure": {"cell": {"a": 4.901, "b": 8.452, "c": 4.999, "beta": 109.59}, "sites": [["Li", "2a", 0, 0, 0], ["Li", "2a", 0, 0.3204, 0], ["Li", "2a", 0, 0.6706, 0], ["Li", "2b", 0, 0.163, 0.5], ["Al", "2b", 0, 0.4958, 0.5], ["Cr", "2b", 0, 0.8312, 0.5], ["O", "4c", 0.2128, 0.6631, 0.7257], ["O", "4c", 0.2415, 0.8419, 0.2792], ["O", "4c", 0.2466, 0.4795, 0.2788]], "relaxed_in": "r²SCAN+U (U = 1 eV on Cr)", "starting_structure": "a calculated one from the Open Quantum Materials Database"}, "values": {"band_gap_eV": 1.98, "gap_type": "indirect", "valence_top_at": "near k = (0.32, 1, −0.41)", "conduction_bottom_at": "zone-boundary point k = (0.5, 0.5, −0.5)", "least_direct_gap_eV": 2.06, "least_direct_gap_at": "near k = (0.32, 1, −0.41)", "sizes_of_the_largest_moments_within_atomic_spheres_μB": {"Cr": 0.95}}, "ground_state": {"method": "r²SCAN+U", "program": "dft", "energy_above_hull_meV_per_atom": 68, "band_gap_eV": 0.53, "magnetic_order": "ferromagnetic"}, "notes_on_the_results": {"notes": ["Both edges belong to the majority spin."]}, "run_times": {"this_property": ["HSE06 single point with band energies (12 atoms, 84 k-points, bands at 7 k-points, spin-polarised): 45 s on 16 vCPUs (Intel Xeon)."]}}